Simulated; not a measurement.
{"formula": "Tl3TiSb3S8", "space_group": "R-3m", "property": "orbital make-up of the electronic states", "method": {"name": "r²SCAN+rVV10, with Löwdin's projections of the states", "program": "our DFT code", "known_error": "In our tests on 61 crystals, our DFT code and VASP agreed within 0.05 eV on a centre and 1 point on a share nine times in ten, but another choice of orbitals often changes a share by 10 to 60% of itself, and typically moves a centre by 0.1 eV, or by 0.3 for an early metal's d and 0.7 for a metal's p."}, "notes": ["Our DFT code projects the states on free atoms' orbitals, made orthogonal by Löwdin's method, and our own script averages over energy, so counts and shares are approximate.", "A shell's centre is the mean energy of the middle 80% of its filled states, over all its element's atoms, and its marks are the means around their 10% and 90% points. Its count includes its share of the bonds, so a formally empty shell has one too.", "Energies are from the valence-band top, and states are counted down to −17 eV. A shell may have gaps between its marks, so its centre is a mean and needn't be a level. Weight in a distant band can pull a mark far out, and the centre too.", "The shares of the highest filled and the lowest empty state are means over any states that are degenerate with them. Those within 0.3 eV can differ, since a flatter band nearby can outweigh that state.", "The rest of the states lies in shells that aren't named, such as most elements' outer s, or in no orbital, as between the atoms. Most metals' empty p shells aren't projected on, so their neighbours' counts and shares take in part of that weight.", "These states are calculated without spin–orbit coupling, which would split Sb 5p and Tl 6p.", "The remaining notes are on the crystal's structure and ground state.", "With spin–orbit coupling a gap in r²SCAN+rVV10 is usually too narrow, so it needn't be nearer the real one than the gap without."], "caution": "The crystal's structure or ground state is in some doubt; see the notes after the results.", "values": {"filled_shells": {"Tl 6s": {"electrons_per_atom": 1.9, "centre_eV": -4.84, "lower_mark_eV": -6.6, "upper_mark_eV": -1.3}, "Tl 6p": {"electrons_per_atom": 1.0, "centre_eV": null, "lower_mark_eV": null, "upper_mark_eV": -1.3}, "Ti 3d": {"electrons_per_atom": 2.6, "centre_eV": -2.67, "lower_mark_eV": -7.5, "upper_mark_eV": -0.6}, "Sb 5s": {"electrons_per_atom": 1.9, "centre_eV": -8.27, "lower_mark_eV": -13.6, "upper_mark_eV": -0.7}, "Sb 5p": {"electrons_per_atom": 2.3, "centre_eV": null, "lower_mark_eV": null, "upper_mark_eV": -2.7}, "S 3p": {"electrons_per_atom": 4.6, "centre_eV": -3.07, "lower_mark_eV": -6.0, "upper_mark_eV": -1.1}}, "shares_within_0.3_eV_of_the_valence_band_top_percent": {"S 3p": 64, "Sb 5s": 19, "Ti 3d": 6, "Tl 6p": 3, "Tl 6s": 3, "Sb 5p": 2, "the rest": 3}, "shares_within_0.3_eV_of_the_conduction_band_bottom_percent": {"Tl 6p": 52, "Sb 5p": 20, "S 3p": 6, "Ti 3d": 1, "Tl 6s": 1, "the rest": 19}, "shares_of_the_highest_filled_state_percent": {"S 3p": 71, "Sb 5s": 21, "Tl 6s": 4, "Tl 6p": 2, "the rest": 2}, "shares_of_the_lowest_empty_state_percent": {"Tl 6p": 55, "Sb 5p": 21, "S 3p": 1, "the rest": 22}}, "structure": {"cell": {"a": 7.738, "c": 22.273}, "sites": [["Tl", "9d", 0.5, 0, 0.5], ["Ti", "3a", 0, 0, 0], ["Sb", "9e", 0.5, 0, 0], ["S", "6c", 0, 0, 0.2634], ["S", "18h", 0.1532, 0.8468, 0.063]], "relaxed_in": "r²SCAN+rVV10", "starting_structure": "a calculated one from the Alexandria database"}, "ground_state": {"method": "r²SCAN+rVV10", "program": "our DFT code", "energy_above_hull_meV_per_atom": 40, "magnetic_order": "none"}, "notes_on_the_results": {"notes": ["Part of Tl 6p lies far down, among the s bands, which pull its lower mark down to −13.5 eV, and can pull its centre too, which comes out at −5.52 eV, so neither is given as a value.", "Part of Sb 5p lies far down, among the s bands, which pull its lower mark down to −13.2 eV, and can pull its centre too, which comes out at −5.31 eV, so neither is given as a value.", "The remaining notes are on the crystal's structure and ground state.", "In r²SCAN+rVV10, a gap as narrow as this crystal's is often half the real one, or less."]}, "run_times": {"this_property": ["Our DFT code, r²SCAN+rVV10 single point with density of states (15 atoms, 5×5×5 k-mesh, 9×9×9 k-mesh for the density of states): 40 s on 16 vCPUs (Intel Xeon)."]}}